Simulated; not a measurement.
{"material": "Hf on ZnO(10-10)", "family": "contacts to zinc oxide and gallium oxide", "design": {"semiconductor": "ZnO", "face": "(10-10)", "contact": "Hf"}, "name": "Hf on ZnO(10-10)", "semiconductor": "ZnO", "semiconductor_face": "(10-10)", "contact": "Hf", "contact_structure": "hcp", "contact_space_group": "P6_3/mmc", "spin": "none, so any magnetic order is left out", "terminating_element": null, "segregated_element": null, "method": "Periodic cells of alternating semiconductor and contact, each with two interfaces and its own orientation of the contact, which takes the strain. The learned potential PET-MAD chose each cell's endings and arrangement. Our DFT code then relaxed all but the semiconductor's middle in r²SCAN (PAW, 480 eV). A barrier joins r²SCAN's Fermi level to the bulk's HSE06 band edges through the electrostatic potential in that middle, with spin–orbit coupling in the valence edge. It and the interface energy are means of the cell's two interfaces. The interface energy is against the bulk semiconductor and the strained contact, whose strain energy is the learned potential's, at the chemical potentials given, which are in the middle of any range that is left free, and against the pure element for any added atoms. That with no reservoir has each cell at the potentials that favour it least, of those that the two crystals allow. A relaxation has settled once its forces are under 0.12 eV/Å and the next step promises under 0.03 eV, or once they are under 0.35 eV/Å and two steps have gained under 0.03 eV.", "check_against_measurements": {"summary": "This method failed its comparison with measurements on such contacts. Against published electron barriers of 28 contacts on ZnO and β-Ga₂O₃, it was 0.57 eV off (root mean square), and 0.28 eV too low on average. The difference between two contacts was 0.75 eV off, which is worse than the 0.25 eV of predicting none, as it makes barriers vary with the metal far more than measured ones do. Compounds and interface energies are unchecked. That comparison came before the search was made to favour stoichiometric faces, and a rerun of most of its cases was still worse than predicting none. The calculated gaps of ZnO and β-Ga₂O₃ are only 2.50 and 4.19 eV, against a measured 3.35 (as quoted in Allen's thesis, University of Canterbury, 2008) and 4.88 (as quoted by Mock et al., Physical Review B 96, 245205, 2017), so hole barriers are probably too low. So these values are this method's, and aren't known to be a real contact's.", "properties": {}}, "notes": ["every interface is clean and at 0 K; the search lets the outer 3 to 4 Å of each crystal mix, which for a reactive metal can take up most or all of the contact, as that may be only 11 Å thick", "the search is short and can miss the lowest arrangement, and the barriers have no image lowering or band bending", "the k-mesh is shifted to leave out the zone's centre, so states at a band's very edge aren't sampled; a negative barrier means that the Fermi level lies in the band, and its size is rough", "VASP supplied the band edges' small steps from the k-mesh to the true extrema, and the spin–orbit shift", "in choosing the cells, any more or less O than a stoichiometric face has was priced at whichever end of the semiconductor's range of chemical potentials favours it least"], "caution": "Some of these results are doubtful; see the notes after them.", "electron_barrier_eV": -0.11, "hole_barrier_eV": 2.61, "hse06_band_gap_eV": 2.5, "interface_energy_J_per_m2": -6.29, "interface_energy_with_no_reservoir_J_per_m2": -3.77, "values_are": "means over the cells", "cells_without_a_result": 0, "barrier_standard_error_eV": 0.28, "barrier_standard_error_is": "from the difference between a cell's two interfaces", "chemical_potentials_against_the_elements_eV": {"Zn": -1.64, "O": -1.64, "Hf": 0.0}, "cells": [{"contact_face": "(10-10)", "contact_strains_percent": [3.6, 1.2], "area_angstrom2": 33.8, "formula": "Hf19O35Zn30", "electron_barrier_eV": -0.06, "hole_barrier_eV": 2.56, "interface_energy_J_per_m2": -5.68, "rough_electron_barriers_at_the_semiconductors_upper_and_lower_faces_from_the_field_in_its_middle_eV": [0.5, -0.61], "k_mesh": [6, 6, 1], "largest_force_eV_per_angstrom": 0.061, "relaxation_settled": true, "thickest_mixed_layer_angstrom": 2.6, "contact_atoms": 19, "contact_atoms_over_3.6_angstrom_from_the_semiconductors": 5, "structure_from_the_learned_potential": {"lattice_angstrom": [[3.239, 5.226, 0.0], [-3.239, 5.226, 0.0], [0.906, 0.803, 34.973]], "species": ["Hf", "Hf", "O", "Zn", "Hf", "O", "O", "Hf", "Hf", "Zn", "O", "O", "Zn", "O", "Zn", "O", "Zn", "O", "Zn", "O", "Zn", "Zn", "O", "Zn", "O", "Zn", "O", "Zn", "O", "Zn", "O", "Zn", "O", "Zn", "O", "Zn", "O", "Zn", "O", "Zn", "O", "Zn", "O", "Zn", "O", "Zn", "O", "Zn", "O", "Zn", "O", "Zn", "O", "Zn", "Zn", "O", "O", "O", "Zn", "O", "Zn", "Zn", "Zn", "Zn", "O", "O", "Hf", "O", "Hf", "O", "O", "Hf", "Hf", "O", "Hf", "Hf", "Hf", "Hf", "Hf", "Hf", "Hf", "Hf", "Hf", "Hf"], "cartesian_positions_angstrom": [[-0.407, 5.552, -13.746], [2.857, 5.541, -13.75], [-2.037, 6.777, -12.928], [-0.911, 3.143, -12.167], [-0.748, 8.207, -11.917], [-0.076, 6.107, -11.71], [2.743, 5.1, -11.672], [-1.845, 5.53, -10.685], [1.381, 5.826, -10.266], [0.37, 3.003, -9.717], [-0.078, 0.64, -9.248], [-0.342, 5.457, -9.256], [-0.122, 8.232, -9.296], [0.041, 3.139, -7.631], [0.001, 0.048, -7.325], [0.008, 8.52, -7.402], [-0.062, 5.077, -7.307], [1.56, 5.842, -6.546], [-1.576, 2.595, -6.593], [-1.619, 5.858, -6.475], [-1.632, 7.828, -6.54], [1.617, 5.229, -4.632], [1.616, 3.252, -4.693], [-1.62, 5.196, -4.598], [-1.609, 3.221, -4.721], [0.0, 2.62, -3.74], [0.0, 0.64, -3.74], [0.0, 7.846, -3.74], [0.0, 5.866, -3.74], [0.0, 0.008, -1.87], [0.0, 8.479, -1.87], [0.0, 5.233, -1.87], [0.0, 3.253, -1.87], [1.619, 2.62, -0.935], [-1.619, 5.866, -0.935], [-1.619, 2.62, -0.935], [1.619, 5.866, -0.935], [-1.619, 5.233, 0.935], [-1.619, 3.253, 0.935], [1.619, 5.233, 0.935], [1.619, 3.253, 0.935], [0.0, 7.846, 1.87], [0.0, 5.866, 1.87], [0.0, 2.62, 1.87], [0.0, 0.64, 1.87], [0.0, 5.233, 3.74], [0.0, 3.253, 3.74], [0.0, 0.008, 3.74], [0.0, 8.479, 3.74], [-1.624, 2.63, 4.684], [1.614, 5.874, 4.686], [1.626, 2.625, 4.649], [-1.62, 5.863, 4.664], [-1.621, 5.243, 6.495], [1.583, 5.23, 6.531], [1.672, 3.253, 6.504], [-1.616, 3.243, 6.606], [-0.023, 0.695, 7.417], [0.039, 2.661, 7.489], [-0.025, 5.856, 7.52], [0.062, 7.859, 7.681], [1.614, 3.447, 9.241], [-0.456, 4.884, 9.197], [-2.996, 5.18, 9.161], [-1.034, 2.413, 11.244], [-1.26, 7.646, 11.226], [0.499, 8.75, 11.199], [0.468, 5.825, 11.702], [0.462, 3.781, 11.766], [2.399, 4.391, 12.624], [-1.448, 4.415, 12.629], [2.074, 6.378, 12.891], [-1.111, 6.39, 12.909], [0.486, 7.619, 13.778], [2.099, 3.84, 14.735], [-1.131, 3.845, 14.733], [0.49, 6.314, 15.648], [0.483, 1.142, 15.704], [0.477, 3.794, 17.538], [0.467, 9.003, 17.529], [-1.131, 6.374, 18.43], [2.109, 6.374, 18.48], [-1.199, 3.838, 20.253], [2.062, 3.808, 20.326]]}, "structure_relaxed_in_r2scan": {"lattice_angstrom": [[3.239, 5.226, 0.0], [-3.239, 5.226, 0.0], [0.841, 1.089, 35.009]], "species": ["Hf", "Hf", "O", "Zn", "Hf", "O", "O", "Hf", "Hf", "Zn", "O", "O", "Zn", "O", "Zn", "O", "Zn", "O", "Zn", "O", "Zn", "Zn", "O", "Zn", "O", "Zn", "O", "Zn", "O", "Zn", "O", "Zn", "O", "Zn", "O", "Zn", "O", "Zn", "O", "Zn", "O", "Zn", "O", "Zn", "O", "Zn", "O", "Zn", "O", "Zn", "O", "Zn", "O", "Zn", "Zn", "O", "O", "O", "Zn", "O", "Zn", "Zn", "Zn", "Zn", "O", "O", "Hf", "O", "Hf", "O", "O", "Hf", "Hf", "O", "Hf", "Hf", "Hf", "Hf", "Hf", "Hf", "Hf", "Hf", "Hf", "Hf"], "cartesian_positions_angstrom": [[-0.386, 5.643, -13.723], [2.867, 5.61, -13.739], [-2.014, 6.805, -12.884], [-0.85, 3.238, -12.177], [-0.782, 8.313, -11.873], [-0.042, 6.213, -11.702], [2.694, 5.221, -11.688], [-1.881, 5.656, -10.723], [1.354, 5.815, -10.242], [0.422, 3.042, -9.762], [-0.091, 0.698, -9.228], [-0.404, 5.444, -9.273], [-0.141, 8.311, -9.289], [0.048, 3.162, -7.611], [0.004, 0.074, -7.353], [0.029, 8.543, -7.385], [-0.08, 5.098, -7.348], [1.549, 5.852, -6.549], [-1.563, 2.602, -6.6], [-1.62, 5.878, -6.464], [-1.618, 7.851, -6.55], [1.616, 5.235, -4.653], [1.616, 3.259, -4.679], [-1.62, 5.199, -4.614], [-1.607, 3.225, -4.708], [0.0, 2.62, -3.74], [0.0, 0.64, -3.74], [0.0, 7.846, -3.74], [0.0, 5.866, -3.74], [0.0, 0.008, -1.87], [0.0, 8.479, -1.87], [0.0, 5.233, -1.87], [0.0, 3.253, -1.87], [1.619, 2.62, -0.935], [-1.619, 5.866, -0.935], [-1.619, 2.62, -0.935], [1.619, 5.866, -0.935], [-1.619, 5.233, 0.935], [-1.619, 3.253, 0.935], [1.619, 5.233, 0.935], [1.619, 3.253, 0.935], [0.0, 7.846, 1.87], [0.0, 5.866, 1.87], [0.0, 2.62, 1.87], [0.0, 0.64, 1.87], [0.0, 5.233, 3.74], [0.0, 3.253, 3.74], [0.0, 0.008, 3.74], [0.0, 8.479, 3.74], [-1.62, 2.619, 4.716], [1.619, 5.866, 4.669], [1.621, 2.594, 4.643], [-1.621, 5.834, 4.659], [-1.624, 5.168, 6.499], [1.616, 5.181, 6.534], [1.66, 3.213, 6.462], [-1.606, 3.17, 6.627], [0.006, 0.605, 7.462], [0.078, 2.59, 7.577], [-0.014, 5.795, 7.471], [-0.017, 7.779, 7.602], [1.659, 3.329, 9.402], [-0.352, 4.802, 9.144], [-2.944, 4.992, 9.184], [-0.904, 2.694, 11.538], [-1.498, 7.922, 11.462], [0.457, 8.759, 11.445], [0.421, 6.383, 11.772], [0.406, 4.26, 11.803], [2.31, 4.722, 12.709], [-1.481, 4.761, 12.714], [2.041, 6.683, 13.122], [-1.188, 6.707, 13.114], [0.426, 8.031, 13.856], [2.073, 4.163, 14.851], [-1.232, 4.177, 14.851], [0.441, 6.737, 15.828], [0.416, 1.54, 15.822], [0.409, 4.14, 17.639], [0.418, 9.365, 17.621], [-1.183, 6.706, 18.514], [2.053, 6.688, 18.584], [-1.242, 4.151, 20.296], [2.005, 4.064, 20.4]]}}, {"contact_face": "(0001)", "contact_strains_percent": [1.2, -5.7], "area_angstrom2": 33.8, "formula": "Hf24O40Zn32", "electron_barrier_eV": -0.15, "hole_barrier_eV": 2.65, "interface_energy_J_per_m2": -6.89, "rough_electron_barriers_at_the_semiconductors_upper_and_lower_faces_from_the_field_in_its_middle_eV": [-0.05, -0.26], "k_mesh": [6, 6, 1], "largest_force_eV_per_angstrom": 0.05, "relaxation_settled": true, "thickest_mixed_layer_angstrom": 1.2, "contact_atoms": 24, "contact_atoms_over_3.6_angstrom_from_the_semiconductors": 13, "structure_from_the_learned_potential": {"lattice_angstrom": [[3.239, 5.226, 0.0], [-3.239, 5.226, 0.0], [0.08, 0.32, 39.945]], "species": ["Hf", "Hf", "Hf", "Hf", "Hf", "Hf", "Hf", "Hf", "O", "O", "O", "O", "O", "O", "Zn", "Zn", "O", "O", "Zn", "Zn", "O", "O", "Zn", "Zn", "O", "O", "Zn", "Zn", "Zn", "O", "Zn", "O", "Zn", "O", "Zn", "O", "Zn", "O", "Zn", "O", "Zn", "O", "Zn", "O", "Zn", "O", "Zn", "O", "Zn", "O", "Zn", "O", "Zn", "O", "Zn", "O", "Zn", "O", "Zn", "O", "Zn", "Zn", "O", "O", "Zn", "O", "O", "Zn", "Zn", "Zn", "O", "O", "Zn", "O", "O", "Zn", "O", "O", "O", "Hf", "Hf", "Hf", "Hf", "O", "Hf", "Hf", "Hf", "Hf", "Hf", "Hf", "Hf", "Hf", "Hf", "Hf", "Hf", "Hf"], "cartesian_positions_angstrom": [[1.612, 5.449, -16.204], [-1.626, 5.449, -16.203], [-0.017, 8.055, -15.358], [-0.017, 2.83, -15.356], [0.004, 5.647, -13.564], [0.004, 0.421, -13.564], [-1.618, 2.906, -12.384], [1.621, 2.906, -12.384], [0.001, 9.311, -12.184], [0.001, 4.085, -12.184], [1.621, 6.122, -12.146], [-1.618, 6.122, -12.146], [-1.621, 3.142, -10.269], [1.618, 3.142, -10.269], [1.617, 5.183, -10.248], [-1.622, 5.183, -10.248], [-0.002, 0.561, -9.355], [-0.002, 5.786, -9.355], [-0.001, 7.762, -9.292], [-0.001, 2.537, -9.292], [-0.001, 8.431, -7.476], [-0.001, 3.205, -7.476], [-0.001, 10.409, -7.437], [-0.001, 5.183, -7.437], [-1.62, 5.831, -6.552], [1.618, 5.831, -6.552], [-1.62, 7.81, -6.515], [1.619, 7.81, -6.515], [1.619, 5.225, -4.648], [1.62, 3.246, -4.683], [-1.62, 5.225, -4.648], [-1.619, 3.246, -4.683], [0.0, 2.62, -3.74], [0.0, 0.64, -3.74], [0.0, 7.846, -3.74], [0.0, 5.866, -3.74], [0.0, 0.008, -1.87], [0.0, 8.479, -1.87], [0.0, 5.233, -1.87], [0.0, 3.253, -1.87], [1.619, 2.62, -0.935], [-1.619, 5.866, -0.935], [-1.619, 2.62, -0.935], [1.619, 5.866, -0.935], [-1.619, 5.233, 0.935], [-1.619, 3.253, 0.935], [1.619, 5.233, 0.935], [1.619, 3.253, 0.935], [0.0, 7.846, 1.87], [0.0, 5.866, 1.87], [0.0, 2.62, 1.87], [0.0, 0.64, 1.87], [0.0, 5.233, 3.74], [0.0, 3.253, 3.74], [0.0, 0.008, 3.74], [0.0, 8.479, 3.74], [-1.619, 2.614, 4.647], [1.62, 5.859, 4.681], [1.618, 2.622, 4.66], [-1.62, 5.867, 4.676], [1.624, 5.198, 6.514], [-1.62, 5.212, 6.509], [-1.616, 3.233, 6.54], [1.616, 3.218, 6.568], [0.017, 7.808, 7.443], [0.003, 5.829, 7.462], [0.001, 0.61, 7.469], [-0.018, 2.589, 7.464], [0.005, 5.168, 9.274], [0.02, 10.384, 9.281], [0.052, 8.416, 9.351], [-0.059, 3.201, 9.382], [-1.617, 7.88, 10.169], [-1.603, 5.847, 10.225], [1.631, 5.82, 10.232], [1.602, 7.879, 10.475], [0.009, 9.588, 11.984], [0.034, 4.458, 12.06], [-1.63, 7.65, 12.234], [-1.621, 5.604, 12.292], [1.63, 5.665, 12.287], [0.02, 8.14, 13.44], [-0.004, 3.058, 13.568], [-0.001, 0.984, 13.515], [0.073, 0.568, 15.503], [0.051, 5.826, 15.485], [1.647, 3.222, 16.26], [-1.572, 3.228, 16.296], [0.055, 3.179, 19.085], [-1.548, 5.791, 18.211], [1.676, 5.784, 18.203], [0.055, 8.416, 19.07], [0.068, 5.801, 20.926], [1.681, 3.198, 21.814], [-1.556, 3.2, 21.815], [0.066, 0.568, 20.927]]}, "structure_relaxed_in_r2scan": {"lattice_angstrom": [[3.239, 5.226, 0.0], [-3.239, 5.226, 0.0], [0.02, 0.336, 39.785]], "species": ["Hf", "Hf", "Hf", "Hf", "Hf", "Hf", "Hf", "Hf", "O", "O", "O", "O", "O", "O", "Zn", "Zn", "O", "O", "Zn", "Zn", "O", "O", "Zn", "Zn", "O", "O", "Zn", "Zn", "Zn", "O", "Zn", "O", "Zn", "O", "Zn", "O", "Zn", "O", "Zn", "O", "Zn", "O", "Zn", "O", "Zn", "O", "Zn", "O", "Zn", "O", "Zn", "O", "Zn", "O", "Zn", "O", "Zn", "O", "Zn", "O", "Zn", "Zn", "O", "O", "Zn", "O", "O", "Zn", "Zn", "Zn", "O", "O", "Zn", "O", "O", "Zn", "O", "O", "O", "Hf", "Hf", "Hf", "Hf", "O", "Hf", "Hf", "Hf", "Hf", "Hf", "Hf", "Hf", "Hf", "Hf", "Hf", "Hf", "Hf"], "cartesian_positions_angstrom": [[1.621, 5.474, -16.242], [-1.616, 5.475, -16.242], [0.006, 8.075, -15.321], [0.006, 2.849, -15.321], [-0.003, 5.706, -13.531], [-0.004, 0.481, -13.531], [-1.622, 2.956, -12.376], [1.616, 2.956, -12.376], [-0.003, 9.377, -12.157], [-0.003, 4.151, -12.157], [1.616, 6.182, -12.116], [-1.623, 6.182, -12.116], [-1.622, 3.191, -10.253], [1.617, 3.192, -10.254], [1.617, 5.229, -10.293], [-1.622, 5.229, -10.293], [-0.002, 0.596, -9.351], [-0.003, 5.822, -9.351], [-0.003, 7.802, -9.307], [-0.003, 2.576, -9.307], [-0.001, 8.451, -7.463], [-0.001, 3.225, -7.463], [-0.001, 10.43, -7.468], [-0.002, 5.204, -7.468], [-1.621, 5.844, -6.547], [1.618, 5.844, -6.547], [-1.621, 7.823, -6.524], [1.618, 7.823, -6.524], [1.619, 5.23, -4.665], [1.619, 3.25, -4.672], [-1.619, 5.23, -4.665], [-1.619, 3.25, -4.672], [0.0, 2.62, -3.74], [0.0, 0.64, -3.74], [0.0, 7.846, -3.74], [0.0, 5.866, -3.74], [0.0, 0.008, -1.87], [0.0, 8.479, -1.87], [0.0, 5.233, -1.87], [0.0, 3.253, -1.87], [1.619, 2.62, -0.935], [-1.619, 5.866, -0.935], [-1.619, 2.62, -0.935], [1.619, 5.866, -0.935], [-1.619, 5.233, 0.935], [-1.619, 3.253, 0.935], [1.619, 5.233, 0.935], [1.619, 3.253, 0.935], [0.0, 7.846, 1.87], [0.0, 5.866, 1.87], [0.0, 2.62, 1.87], [0.0, 0.64, 1.87], [0.0, 5.233, 3.74], [0.0, 3.253, 3.74], [0.0, 0.008, 3.74], [0.0, 8.479, 3.74], [-1.619, 2.611, 4.663], [1.62, 5.856, 4.67], [1.618, 2.626, 4.684], [-1.619, 5.872, 4.659], [1.632, 5.199, 6.526], [-1.614, 5.219, 6.51], [-1.611, 3.24, 6.528], [1.621, 3.22, 6.574], [0.032, 7.816, 7.479], [0.008, 5.839, 7.44], [0.01, 0.618, 7.45], [-0.024, 2.596, 7.499], [-0.004, 5.19, 9.282], [0.051, 10.411, 9.293], [0.081, 8.443, 9.345], [-0.074, 3.221, 9.376], [-1.608, 7.956, 10.165], [-1.592, 5.918, 10.206], [1.641, 5.776, 10.208], [1.6, 7.898, 10.574], [0.081, 9.662, 11.981], [0.001, 4.506, 12.043], [-1.603, 7.746, 12.182], [-1.584, 5.719, 12.288], [1.637, 5.664, 12.253], [0.028, 8.232, 13.478], [0.025, 3.113, 13.552], [-0.011, 1.074, 13.46], [0.019, 0.62, 15.429], [0.022, 5.875, 15.411], [1.642, 3.266, 16.258], [-1.601, 3.27, 16.274], [0.019, 3.217, 19.041], [-1.595, 5.85, 18.125], [1.634, 5.845, 18.119], [0.024, 8.451, 19.036], [0.023, 5.842, 20.818], [1.642, 3.21, 21.74], [-1.595, 3.211, 21.741], [0.022, 0.615, 20.826]]}}], "notes_on_the_results": {"notes": ["in cells 1 and 2 one or more of the contact's atoms have at least four O neighbours, as in their oxide, which the mixed layer's thickness can miss; the barrier is that of this reacted interface", "in cells 1 and 2 the two interfaces together hold much more O than the semiconductor's formula gives, as the search could add and remove atoms; a real contact with less O to draw on could have another barrier", "at electron barriers under 0.37 eV the Fermi level is inside r²SCAN's own conduction band, whose electrons may hold the barrier up", "in 1 of its 2 cells the two crystals have mixed, so the interface isn't abrupt: the barrier there is that of the mixed layer found, and not of the contact's own crystal and face, and the interface energy includes the heat of that reaction, as far as this thin cell and short search let it go", "the search could add or remove atoms at the chemical potentials given, as if from a reservoir, and the interface energy includes what that gained; had the two crystals been their only source, with pure elements left over, the same cells would give −3.77 J/m², or less if those elements reacted in turn", "in cell 2 the thin contact has sheared, changed its structure or lost its order, as most atoms in its middle have left its crystal's sites, and the interface energy includes what that gained"]}, "run_times": ["structure search with the learned potential PET-MAD, 2 runs (84 to 96 atoms): 367 to 526 s each on 16 vCPUs (AMD EPYC).", "r²SCAN relaxation in our DFT code, 2 runs (84 to 96 atoms): 86 to 137 s each on 16 vCPUs (AMD EPYC).", "r²SCAN single point in our DFT code (84 atoms): 330 s on 16 vCPUs (AMD EPYC).", "r²SCAN single point in our DFT code (96 atoms): 452 s on 16 vCPUs (Intel Xeon)."]}